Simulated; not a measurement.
{"formula": "La2AlSb4", "space_group": "P-4m2", "property": "orbital make-up of the electronic states", "method": {"name": "r²SCAN+rVV10, with Löwdin's projections of the states", "program": "our DFT code", "known_error": "In our tests on 61 crystals, our DFT code and VASP agreed within 0.05 eV on a centre and 1 point on a share nine times in ten, but another choice of orbitals often changes a share by 10 to 60% of itself, and typically moves a centre by 0.1 eV, or by 0.3 for an early metal's d and 0.7 for a metal's p."}, "notes": ["Our DFT code projects the states on free atoms' orbitals, made orthogonal by Löwdin's method, and our own script averages over energy, so counts and shares are approximate.", "A shell's centre is the mean energy of the middle 80% of its filled states, over all its element's atoms, and its marks are the means around their 10% and 90% points. Its count includes its share of the bonds, so a formally empty shell has one too.", "Energies are from the Fermi level, and states are counted down to −12 eV, or −17 for La 5d, Al 3p, Sb 5s and Sb 5p. A shell may have gaps between its marks, so its centre is a mean and needn't be a level. Weight in a distant band can pull a mark far out, and the centre too.", "Densities of states are of both spins, and are converged to about 5%, except beside narrow peaks and in dips. Those at the Fermi level are averaged over about 0.1 eV, so beside a steep edge they take in its tail.", "The rest of the states lies in shells that aren't named, such as most elements' outer s, or in no orbital, as between the atoms. Most metals' empty p shells aren't projected on, so their neighbours' counts and shares take in part of that weight.", "The d shell of La is wide enough to take in part of the neighbours' states, so its weight in the filled states and at the Fermi level can be too high.", "The f shell of La is empty in the free atom, so its count is mixed in from other states, and its weight in the filled states and at the Fermi level depends much on the projection.", "These states are calculated without spin–orbit coupling, which would split Sb 5p."], "values": {"filled_shells": {"La 5d": {"electrons_per_atom": 2.2, "centre_eV": -2.92, "lower_mark_eV": null, "upper_mark_eV": -1.0}, "La 4f": {"electrons_per_atom": 0.2, "centre_eV": -1.88, "lower_mark_eV": -5.1, "upper_mark_eV": -0.4}, "Al 3p": {"electrons_per_atom": 2.0, "centre_eV": null, "lower_mark_eV": null, "upper_mark_eV": -2.0}, "Sb 5s": {"electrons_per_atom": 1.5, "centre_eV": -9.55, "lower_mark_eV": -10.9, "upper_mark_eV": -5.6}, "Sb 5p": {"electrons_per_atom": 3.5, "centre_eV": -2.85, "lower_mark_eV": -5.6, "upper_mark_eV": -1.3}}, "states_at_the_fermi_level_per_eV_per_atom": 0.26, "mean_states_per_eV_per_atom_in_ranges_from_the_fermi_level": {"−1.5 to 0 eV": 0.29, "−0.3 to 0 eV": 0.24, "0 to 0.3 eV": 0.24, "0 to 1.5 eV": 0.74}, "shares_at_the_fermi_level_percent": {"La 5d": 39, "Sb 5p": 32, "Al 3p": 8, "La 4f": 7, "Sb 5s": 6, "the rest": 7}, "states_at_the_fermi_level_per_eV_per_atom_of_its_element": {"La 5d": 0.35, "La 4f": 0.066, "Al 3p": 0.15, "Sb 5s": 0.028, "Sb 5p": 0.14}}, "structure": {"cell": {"a": 4.389, "c": 10.658}, "sites": [["La", "2g", 0, 0.5, 0.2639], ["Al", "1a", 0, 0, 0], ["Sb", "1c", 0.5, 0.5, 0.5], ["Sb", "1d", 0, 0, 0.5], ["Sb", "2g", 0, 0.5, 0.8505]], "relaxed_in": "r²SCAN+rVV10", "starting_structure": "a calculated one from the Alexandria database"}, "ground_state": {"method": "r²SCAN+rVV10", "program": "our DFT code", "energy_above_hull_meV_per_atom": 31, "magnetic_order": "none"}, "notes_on_the_results": {"notes": ["Part of Al 3p lies far down, among the s bands, which pull its lower mark down to −9.9 eV, and can pull its centre too, which comes out at −4.73 eV, so neither is given as a value.", "Part of La 5d lies far down, among the s bands, which pull its lower mark down to −8.5 eV, so that isn't given as a value.", "Within 1.5 eV of the Fermi level the density of states, per eV and atom and averaged over about 0.1 eV, is highest (1.77) at the upper end of that range. Within 1.5 eV of the Fermi level it is lowest (0.044) at −0.80 eV."]}, "run_times": {"this_property": ["Our DFT code, r²SCAN+rVV10 single point with density of states (7 atoms, 256 k-points, 1,575-point k-mesh for the density of states): 25 s on 16 vCPUs (AMD EPYC)."]}}